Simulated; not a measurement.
{"material": "amorphous Al₀.₇Ga₀.₃O₁.₅ on 4H-SiC", "family": "amorphous insulators on GaN and silicon carbide", "design": {"channel": "4H-SiC", "host": "Al", "guest": "Ga", "share": 0.3, "nitrogen": 0}, "what": "one periodic stack of amorphous Al₀.₇Ga₀.₃O₁.₅ and 4H-SiC(0001), with two interfaces", "formula": "Al32Ga14C120H24O81Si120", "method": "Quenched from the melt with the learned potential PET-MAD, and partly relaxed in r²SCAN with the channel's inner planes held. The barriers use this stack's line-up, HSE06 edges for the channel, and dielectric-dependent PBE0 edges for the vibrating glass. The channel is two mirrored halves, whose backs are capped with hydrogen and face each other across a gap.", "check_against_measurements": {"summary": "Barriers for holes were compared with 18 photoemission values from three groups, mostly of simple oxides on GaN. A change of insulator within one group's values was 0.63 eV off, against 1.03 eV for predicting no change, but among the metal oxides alone it was hardly better than predicting no change. Barriers for electrons failed the same check (1.6 eV off, no better than no change), and oxynitrides, the interface's own dipole and the other properties are unchecked.", "properties": {"barrier for holes": {"bar": "missed, with an error in a change of 0.63 eV, where 0.5 was allowed and predicting no change gives 1.03", "least_change_taken_as_resolved": "0.65 eV"}}, "failed": {"barrier for electrons": "an error in a change of 1.63 eV, against a bar of 0.50 and 1.60 for predicting no change"}}, "known_limit": "Against 12 measured cases on GaN and SiC, ten of this method's conduction edges were within about 0.8 eV, as often high as low. MgO's was about 3 eV too low, and that of an oxide of Al and Ti 1.5 eV too high. So a change in the barrier for electrons between insulators was no better than predicting none.", "caveats": ["By our own rule, a cell is partly crystallised if its cations' strongest Bragg peak is over half a perfect crystal's. Glassy ones have 0.15 to 0.4 of it, and some lie between.", "The hybrid's gaps of these glasses can miss those of real films by about 2 eV either way. Silica's is 9.9 eV against a measured 8.9 (Afanas'ev and Stesmans, 2000), and MgO's barriers on GaN are 2.3 eV for holes and 0.1 for electrons, against a measured 1.2 and 2.8 (Supardan and colleagues, 2019)."], "against_photoemission": "This very pair wasn't compared. In the check's Al₂O₃ on 4H-SiC, the insulator's conduction edge over the channel's valence edge is 0.82 eV below one group's measured value, and the barrier for holes is 0.71 eV above one group's measured value. This design may miss by another amount.", "quench_ps": 13.8, "partly_crystallised": false, "strongest_bragg_peak_of_the_cations": 0.255, "barriers_ev": {"electrons": -0.191, "holes": 3.263}, "r2scan_gap_at_one_k_point_ev": 1.175, "largest_force_left_ev_angstrom": 0.055, "structure_from_learned_potential": {"lattice_angstrom": [[9.228, 5.328, 0.0], [-9.228, 5.328, 0.0], [0.0, 0.0, 44.253]], "sites_fractional": [["Si", 0.0011, 0.5026, 0.6174], ["Si", 0.1668, 0.8376, 0.6192], ["Si", 0.997, 0.0016, 0.6205], ["Si", 0.1677, 0.3388, 0.6194], ["Si", 0.3344, 0.6685, 0.6195], ["Si", 0.3306, 0.1694, 0.6205], ["Si", 0.501, 0.5066, 0.6182], ["Si", 0.6705, 0.8373, 0.6175], ["Si", 0.5055, 0.0051, 0.619], ["Si", 0.6676, 0.336, 0.6188], ["Si", 0.839, 0.6737, 0.6197], ["Si", 0.8343, 0.1713, 0.6191], ["C", 0.1692, 0.6714, 0.6055], ["C", 0.3346, 0.0046, 0.6064], ["C", 0.1652, 0.1695, 0.6064], ["C", 0.3337, 0.503, 0.6043], ["C", 0.5008, 0.8344, 0.6052], ["C", 0.4981, 0.3359, 0.6064], ["C", 0.6701, 0.6689, 0.6048], ["C", 0.8346, 0.0045, 0.6049], ["C", 0.6687, 0.171, 0.604], ["C", 0.8347, 0.5049, 0.6051], ["C", 0.0022, 0.8385, 0.6047], ["C", 0.0024, 0.3367, 0.6045], ["Si", 0.1673, 0.6677, 0.5624], ["Si", 0.3333, 0.0011, 0.5628], ["Si", 0.1661, 0.1669, 0.5629], ["Si", 0.3331, 0.5004, 0.5621], ["Si", 0.4999, 0.8333, 0.5624], ["Si", 0.4991, 0.3333, 0.5628], ["Si", 0.6675, 0.6667, 0.5621], ["Si", 0.8337, 0.0009, 0.5623], ["Si", 0.6672, 0.1673, 0.5621], ["Si", 0.8335, 0.501, 0.5624], ["Si", 0.0002, 0.8342, 0.5624], ["Si", 0.0004, 0.3336, 0.5621], ["C", 0.1667, 0.5, 0.5483], ["C", 0.3333, 0.8333, 0.5483], ["C", 0.1667, 1.0, 0.5483], ["C", 0.3333, 0.3333, 0.5483], ["C", 0.5, 0.6667, 0.5483], ["C", 0.5, 0.1667, 0.5483], ["C", 0.6667, 0.5, 0.5483], ["C", 0.8333, 0.8333, 0.5483], ["C", 0.6667, 1.0, 0.5483], ["C", 0.8333, 0.3333, 0.5483], ["C", 0.0, 0.6667, 0.5483], ["C", 0.0, 0.1667, 0.5483], ["Si", 0.1667, 0.5, 0.5055], ["Si", 0.3333, 0.8333, 0.5055], ["Si", 0.1667, 1.0, 0.5055], ["Si", 0.3333, 0.3333, 0.5055], ["Si", 0.5, 0.6667, 0.5055], ["Si", 0.5, 0.1667, 0.5055], ["Si", 0.6667, 0.5, 0.5055], ["Si", 0.8333, 0.8333, 0.5055], ["Si", 0.6667, 1.0, 0.5055], ["Si", 0.8333, 0.3333, 0.5055], ["Si", 0.0, 0.6667, 0.5055], ["Si", 0.0, 0.1667, 0.5055], ["C", 0.1667, 0.6667, 0.4912], ["C", 0.3333, 0.0, 0.4912], ["C", 0.1667, 0.1667, 0.4912], ["C", 0.3333, 0.5, 0.4912], ["C", 0.5, 0.8333, 0.4912], ["C", 0.5, 0.3333, 0.4912], ["C", 0.6667, 0.6667, 0.4912], ["C", 0.8333, 0.0, 0.4912], ["C", 0.6667, 0.1667, 0.4912], ["C", 0.8333, 0.5, 0.4912], ["C", 0.0, 0.8333, 0.4912], ["C", 0.0, 0.3333, 0.4912], ["Si", 0.1667, 0.6667, 0.4486], ["Si", 0.3333, 0.0, 0.4486], ["Si", 0.1667, 0.1667, 0.4486], ["Si", 0.3333, 0.5, 0.4486], ["Si", 0.5, 0.8333, 0.4486], ["Si", 0.5, 0.3333, 0.4486], ["Si", 0.6667, 0.6667, 0.4486], ["Si", 0.8333, 0.0, 0.4486], ["Si", 0.6667, 0.1667, 0.4486], ["Si", 0.8333, 0.5, 0.4486], ["Si", 0.0, 0.8333, 0.4486], ["Si", 0.0, 0.3333, 0.4486], ["C", 1.0, 0.5, 0.4345], ["C", 0.1667, 0.8333, 0.4345], ["C", 0.0, 0.0, 0.4345], ["C", 0.1667, 0.3333, 0.4345], ["C", 0.3333, 0.6667, 0.4345], ["C", 0.3333, 0.1667, 0.4345], ["C", 0.5, 0.5, 0.4345], ["C", 0.6667, 0.8333, 0.4345], ["C", 0.5, 1.0, 0.4345], ["C", 0.6667, 0.3333, 0.4345], ["C", 0.8333, 0.6667, 0.4345], ["C", 0.8333, 0.1667, 0.4345], ["Si", 1.0, 0.5, 0.3917], ["Si", 0.1667, 0.8333, 0.3917], ["Si", 0.0, 0.0, 0.3917], ["Si", 0.1667, 0.3333, 0.3917], ["Si", 0.3333, 0.6667, 0.3917], ["Si", 0.3333, 0.1667, 0.3917], ["Si", 0.5, 0.5, 0.3917], ["Si", 0.6667, 0.8333, 0.3917], ["Si", 0.5, 1.0, 0.3917], ["Si", 0.6667, 0.3333, 0.3917], ["Si", 0.8333, 0.6667, 0.3917], ["Si", 0.8333, 0.1667, 0.3917], ["C", 0.1667, 0.6667, 0.3774], ["C", 0.3333, 0.0, 0.3774], ["C", 0.1667, 0.1667, 0.3774], ["C", 0.3333, 0.5, 0.3774], ["C", 0.5, 0.8333, 0.3774], ["C", 0.5, 0.3333, 0.3774], ["C", 0.6667, 0.6667, 0.3774], ["C", 0.8333, 0.0, 0.3774], ["C", 0.6667, 0.1667, 0.3774], ["C", 0.8333, 0.5, 0.3774], ["C", 0.0, 0.8333, 0.3774], ["C", 0.0, 0.3333, 0.3774], ["H", 0.1667, 0.6667, 0.3532], ["H", 0.3333, 0.0, 0.3532], ["H", 0.1667, 0.1667, 0.3532], ["H", 0.3333, 0.5, 0.3532], ["H", 0.5, 0.8333, 0.3532], ["H", 0.5, 0.3333, 0.3532], ["H", 0.6667, 0.6667, 0.3532], ["H", 0.8333, 0.0, 0.3532], ["H", 0.6667, 0.1667, 0.3532], ["H", 0.8333, 0.5, 0.3532], ["H", 0.0, 0.8333, 0.3532], ["H", 0.0, 0.3333, 0.3532], ["Si", 0.9974, 0.502, 0.0005], ["Si", 0.1629, 0.8356, 0.9969], ["Si", 0.9976, 0.9974, 0.996], ["Si", 0.1667, 0.3444, 0.9975], ["Si", 0.332, 0.6699, 0.0012], ["Si", 0.333, 0.1737, 0.997], ["Si", 0.4966, 0.503, 0.0016], ["Si", 0.6633, 0.8321, 0.9998], ["Si", 0.502, 0.0014, 0.0001], ["Si", 0.6615, 0.334, 0.0005], ["Si", 0.8332, 0.6687, 0.0016], ["Si", 0.8288, 0.1717, 0.9971], ["C", 0.1655, 0.6711, 0.0138], ["C", 0.3324, 0.0039, 0.0113], ["C", 0.1645, 0.1704, 0.0108], ["C", 0.332, 0.5038, 0.0151], ["C", 0.4998, 0.8352, 0.0149], ["C", 0.4953, 0.3352, 0.0142], ["C", 0.6651, 0.6683, 0.0148], ["C", 0.8315, 0.0021, 0.0113], ["C", 0.6644, 0.1684, 0.0146], ["C", 0.8296, 0.5004, 0.0147], ["C", 0.0001, 0.8354, 0.0141], ["C", 0.9971, 0.3339, 0.0134], ["Si", 0.1663, 0.6679, 0.0565], ["Si", 0.3327, 0.0009, 0.0556], ["Si", 0.1661, 0.1672, 0.0552], ["Si", 0.3326, 0.5002, 0.0571], ["Si", 0.5004, 0.8338, 0.0572], ["Si", 0.4985, 0.3329, 0.0568], ["Si", 0.6665, 0.6673, 0.0573], ["Si", 0.8335, 0.0008, 0.0554], ["Si", 0.6667, 0.1669, 0.0568], ["Si", 0.8328, 0.4999, 0.057], ["Si", 0.0007, 0.8341, 0.0564], ["Si", 0.9994, 0.3328, 0.0561], ["C", 0.1667, 0.5, 0.071], ["C", 0.3333, 0.8333, 0.071], ["C", 0.1667, 1.0, 0.071], ["C", 0.3333, 0.3333, 0.071], ["C", 0.5, 0.6667, 0.071], ["C", 0.5, 0.1667, 0.071], ["C", 0.6667, 0.5, 0.071], ["C", 0.8333, 0.8333, 0.071], ["C", 0.6667, 1.0, 0.071], ["C", 0.8333, 0.3333, 0.071], ["C", 0.0, 0.6667, 0.071], ["C", 0.0, 0.1667, 0.071], ["Si", 0.1667, 0.5, 0.1138], ["Si", 0.3333, 0.8333, 0.1138], ["Si", 0.1667, 1.0, 0.1138], ["Si", 0.3333, 0.3333, 0.1138], ["Si", 0.5, 0.6667, 0.1138], ["Si", 0.5, 0.1667, 0.1138], ["Si", 0.6667, 0.5, 0.1138], ["Si", 0.8333, 0.8333, 0.1138], ["Si", 0.6667, 1.0, 0.1138], ["Si", 0.8333, 0.3333, 0.1138], ["Si", 0.0, 0.6667, 0.1138], ["Si", 0.0, 0.1667, 0.1138], ["C", 0.1667, 0.6667, 0.128], ["C", 0.3333, 0.0, 0.128], ["C", 0.1667, 0.1667, 0.128], ["C", 0.3333, 0.5, 0.128], ["C", 0.5, 0.8333, 0.128], ["C", 0.5, 0.3333, 0.128], ["C", 0.6667, 0.6667, 0.128], ["C", 0.8333, 0.0, 0.128], ["C", 0.6667, 0.1667, 0.128], ["C", 0.8333, 0.5, 0.128], ["C", 0.0, 0.8333, 0.128], ["C", 0.0, 0.3333, 0.128], ["Si", 0.1667, 0.6667, 0.1707], ["Si", 0.3333, 0.0, 0.1707], ["Si", 0.1667, 0.1667, 0.1707], ["Si", 0.3333, 0.5, 0.1707], ["Si", 0.5, 0.8333, 0.1707], ["Si", 0.5, 0.3333, 0.1707], ["Si", 0.6667, 0.6667, 0.1707], ["Si", 0.8333, 0.0, 0.1707], ["Si", 0.6667, 0.1667, 0.1707], ["Si", 0.8333, 0.5, 0.1707], ["Si", 0.0, 0.8333, 0.1707], ["Si", 0.0, 0.3333, 0.1707], ["C", 1.0, 0.5, 0.1848], ["C", 0.1667, 0.8333, 0.1848], ["C", 0.0, 0.0, 0.1848], ["C", 0.1667, 0.3333, 0.1848], ["C", 0.3333, 0.6667, 0.1848], ["C", 0.3333, 0.1667, 0.1848], ["C", 0.5, 0.5, 0.1848], ["C", 0.6667, 0.8333, 0.1848], ["C", 0.5, 1.0, 0.1848], ["C", 0.6667, 0.3333, 0.1848], ["C", 0.8333, 0.6667, 0.1848], ["C", 0.8333, 0.1667, 0.1848], ["Si", 1.0, 0.5, 0.2276], ["Si", 0.1667, 0.8333, 0.2276], ["Si", 0.0, 0.0, 0.2276], ["Si", 0.1667, 0.3333, 0.2276], ["Si", 0.3333, 0.6667, 0.2276], ["Si", 0.3333, 0.1667, 0.2276], ["Si", 0.5, 0.5, 0.2276], ["Si", 0.6667, 0.8333, 0.2276], ["Si", 0.5, 1.0, 0.2276], ["Si", 0.6667, 0.3333, 0.2276], ["Si", 0.8333, 0.6667, 0.2276], ["Si", 0.8333, 0.1667, 0.2276], ["C", 0.1667, 0.6667, 0.2418], ["C", 0.3333, 0.0, 0.2418], ["C", 0.1667, 0.1667, 0.2418], ["C", 0.3333, 0.5, 0.2418], ["C", 0.5, 0.8333, 0.2418], ["C", 0.5, 0.3333, 0.2418], ["C", 0.6667, 0.6667, 0.2418], ["C", 0.8333, 0.0, 0.2418], ["C", 0.6667, 0.1667, 0.2418], ["C", 0.8333, 0.5, 0.2418], ["C", 0.0, 0.8333, 0.2418], ["C", 0.0, 0.3333, 0.2418], ["H", 0.1667, 0.6667, 0.266], ["H", 0.3333, 0.0, 0.266], ["H", 0.1667, 0.1667, 0.266], ["H", 0.3333, 0.5, 0.266], ["H", 0.5, 0.8333, 0.266], ["H", 0.5, 0.3333, 0.266], ["H", 0.6667, 0.6667, 0.266], ["H", 0.8333, 0.0, 0.266], ["H", 0.6667, 0.1667, 0.266], ["H", 0.8333, 0.5, 0.266], ["H", 0.0, 0.8333, 0.266], ["H", 0.0, 0.3333, 0.266], ["Al", 0.1227, 0.5091, 0.8712], ["Al", 0.9669, 0.5036, 0.9274], ["O", 0.4815, 0.1861, 0.7548], ["O", 0.2189, 0.8933, 0.7582], ["O", 0.4138, 0.7175, 0.9136], ["O", 0.3652, 0.9693, 0.7047], ["O", 0.9732, 0.5205, 0.8599], ["O", 0.5219, 0.6715, 0.756], ["O", 0.5975, 0.2348, 0.8546], ["O", 0.3744, 0.2392, 0.9002], ["Al", 0.0783, 0.9838, 0.8722], ["Al", 0.2659, 0.5366, 0.9354], ["O", 0.5794, 0.6292, 0.8103], ["Ga", 0.7519, 0.8871, 0.8927], ["O", 0.9241, 0.0107, 0.8717], ["O", 0.3028, 0.4925, 0.7063], ["Al", 0.5101, 0.8438, 0.9425], ["O", 0.1871, 0.3852, 0.9621], ["O", 0.4924, 0.5206, 0.6559], ["O", 0.5156, 0.1152, 0.9153], ["O", 0.6975, 0.1627, 0.7063], ["Al", 0.8188, 0.4927, 0.78], ["O", 0.1027, 0.3303, 0.8652], ["O", 0.2065, 0.1534, 0.8576], ["O", 0.5561, 0.9749, 0.7438], ["O", 0.1078, 0.6232, 0.7024], ["O", 0.1773, 0.7693, 0.8102], ["Al", 0.9099, 0.0312, 0.7806], ["O", 0.1714, 0.4717, 0.7753], ["O", 0.6763, 0.8241, 0.6545], ["O", 0.0041, 0.5026, 0.6547], ["Al", 0.988, 0.8219, 0.938], ["O", 0.2182, 0.1167, 0.7217], ["O", 0.6005, 0.7475, 0.8658], ["O", 0.7316, 0.8986, 0.7735], ["O", 0.9969, 0.5097, 0.9647], ["O", 0.6432, 0.3222, 0.9642], ["Al", 0.6748, 0.2061, 0.9417], ["O", 0.5253, 0.8231, 0.701], ["O", 0.1566, 0.8356, 0.6569], ["Ga", 0.8785, 0.1584, 0.7148], ["Al", 0.5836, 0.5847, 0.8498], ["O", 0.1328, 0.9489, 0.9074], ["O", 0.3026, 0.6986, 0.7465], ["O", 0.9673, 0.1579, 0.8114], ["O", 0.8832, 0.3858, 0.8061], ["Ga", 0.318, 0.0702, 0.9251], ["O", 0.6084, 0.3898, 0.7994], ["O", 0.7806, 0.1547, 0.8543], ["Al", 0.2682, 0.3292, 0.8785], ["O", 0.3134, 0.172, 0.6591], ["O", 0.8067, 0.79, 0.917], ["O", 0.5163, 0.0079, 0.6547], ["Al", 0.7356, 0.2505, 0.828], ["O", 0.4856, 0.3659, 0.7058], ["O", 0.9394, 0.1762, 0.7553], ["Ga", 0.1751, 0.6554, 0.7784], ["O", 0.0323, 0.853, 0.8431], ["Ga", 0.3446, 0.3642, 0.679], ["Al", 0.5679, 0.7716, 0.7922], ["Al", 0.5616, 0.5116, 0.7793], ["O", 0.9945, 0.9732, 0.96], ["O", 0.2892, 0.6228, 0.8552], ["Al", 0.1063, 0.944, 0.7407], ["O", 0.4495, 0.9196, 0.8624], ["O", 0.7081, 0.5493, 0.7544], ["O", 0.1225, 0.5185, 0.9111], ["Al", 0.9526, 0.1678, 0.8522], ["Ga", 0.9217, 0.6437, 0.846], ["O", 0.1808, 0.3578, 0.6573], ["Ga", 0.7572, 0.5063, 0.9002], ["Ga", 0.3649, 0.8997, 0.825], ["O", 0.7923, 0.3562, 0.9134], ["O", 0.6518, 0.9716, 0.908], ["Ga", 0.415, 0.2219, 0.8568], ["O", 0.9808, 0.3546, 0.7039], ["O", 0.8179, 0.9642, 0.7114], ["Al", 0.8367, 0.8511, 0.6802], ["Al", 0.6401, 0.8465, 0.734], ["O", 0.8086, 0.1814, 0.9608], ["O", 0.3212, 0.4319, 0.9123], ["Al", 0.3845, 0.2592, 0.7371], ["Al", 0.6468, 0.1696, 0.7512], ["Al", 0.0031, 0.6863, 0.6814], ["O", 0.8268, 0.6762, 0.9645], ["O", 0.7991, 0.3494, 0.75], ["Al", 0.502, 0.2006, 0.7949], ["O", 0.0182, 0.9464, 0.7757], ["O", 0.3356, 0.6539, 0.6572], ["Al", 0.1638, 0.5106, 0.6817], ["O", 0.997, 0.5936, 0.7602], ["O", 0.3651, 0.0815, 0.8195], ["Ga", 0.6042, 0.0852, 0.8813], ["O", 0.9406, 0.6469, 0.9144], ["O", 0.8384, 0.5187, 0.7003], ["O", 0.6393, 0.8035, 0.9617], ["O", 0.4283, 0.4095, 0.8535], ["Al", 0.6744, 0.6613, 0.9442], ["O", 0.6052, 0.5087, 0.9173], ["O", 0.3862, 0.3971, 0.7605], ["O", 0.8403, 0.185, 0.6555], ["Al", 0.3584, 0.8815, 0.74], ["Al", 0.3304, 0.5391, 0.7473], ["Ga", 0.6749, 0.5281, 0.7134], ["Al", 0.9538, 0.4899, 0.7268], ["Al", 0.0487, 0.8297, 0.8027], ["O", 0.638, 0.1521, 0.7943], ["Al", 0.4317, 0.3736, 0.933], ["O", 0.1519, 0.8423, 0.9598], ["O", 0.5032, 0.5117, 0.964], ["O", 0.4486, 0.8264, 0.8011], ["Ga", 0.9941, 0.32, 0.7866], ["Ga", 0.2261, 0.0007, 0.6847], ["O", 0.6731, 0.6939, 0.7012], ["Al", 0.4356, 0.7505, 0.8751], ["O", 0.7374, 0.5719, 0.8615], ["O", 0.0264, 0.8498, 0.7051], ["O", 0.86, 0.6971, 0.6571], ["O", 0.887, 0.6548, 0.8046], ["Al", 0.518, 0.689, 0.6765], ["O", 0.3468, 0.1976, 0.9581], ["O", 0.9816, 0.989, 0.6572], ["O", 0.6721, 0.339, 0.6552], ["Al", 0.5367, 0.9939, 0.6927], ["O", 0.518, 0.993, 0.963], ["O", 0.3461, 0.6837, 0.9641], ["Ga", 0.8126, 0.325, 0.6757]]}, "structure_after_r2scan": {"lattice_angstrom": [[9.228, 5.328, 0.0], [-9.228, 5.328, 0.0], [0.0, 0.0, 44.253]], "sites_fractional": [["Si", 0.0012, 0.4994, 0.6177], ["Si", 0.166, 0.832, 0.6192], ["Si", 0.9986, 0.9974, 0.6205], ["Si", 0.1673, 0.3347, 0.6194], ["Si", 0.3344, 0.6644, 0.6199], ["Si", 0.3302, 0.165, 0.6208], ["Si", 0.5007, 0.502, 0.6184], ["Si", 0.6718, 0.8333, 0.6182], ["Si", 0.5052, 0.9997, 0.6213], ["Si", 0.6669, 0.3314, 0.6194], ["Si", 0.8383, 0.6683, 0.6195], ["Si", 0.8345, 0.1671, 0.6193], ["C", 0.1693, 0.6673, 0.6055], ["C", 0.3353, 0.0004, 0.6072], ["C", 0.1655, 0.1661, 0.6065], ["C", 0.3338, 0.4994, 0.6045], ["C", 0.5016, 0.8315, 0.6061], ["C", 0.4982, 0.3322, 0.6067], ["C", 0.6696, 0.6651, 0.605], ["C", 0.8353, 0.0008, 0.6053], ["C", 0.6671, 0.1658, 0.6049], ["C", 0.834, 0.5001, 0.6053], ["C", 0.0019, 0.8341, 0.6046], ["C", 0.0019, 0.3335, 0.6049], ["Si", 0.1675, 0.667, 0.5624], ["Si", 0.3338, 0.0004, 0.5632], ["Si", 0.1661, 0.1663, 0.5629], ["Si", 0.3331, 0.4999, 0.5621], ["Si", 0.5002, 0.833, 0.5628], ["Si", 0.4992, 0.3327, 0.5628], ["Si", 0.6673, 0.6661, 0.5622], ["Si", 0.8337, 0.0002, 0.5625], ["Si", 0.6666, 0.1661, 0.5626], ["Si", 0.8334, 0.5001, 0.5624], ["Si", 0.0002, 0.8335, 0.5623], ["Si", 0.0004, 0.3332, 0.5622], ["C", 0.1667, 0.5, 0.5483], ["C", 0.3333, 0.8333, 0.5483], ["C", 0.1667, 1.0, 0.5483], ["C", 0.3333, 0.3333, 0.5483], ["C", 0.5, 0.6667, 0.5483], ["C", 0.5, 0.1667, 0.5483], ["C", 0.6667, 0.5, 0.5483], ["C", 0.8333, 0.8333, 0.5483], ["C", 0.6667, 1.0, 0.5483], ["C", 0.8333, 0.3333, 0.5483], ["C", 0.0, 0.6667, 0.5483], ["C", 0.0, 0.1667, 0.5483], ["Si", 0.1667, 0.5, 0.5055], ["Si", 0.3333, 0.8333, 0.5055], ["Si", 0.1667, 1.0, 0.5055], ["Si", 0.3333, 0.3333, 0.5055], ["Si", 0.5, 0.6667, 0.5055], ["Si", 0.5, 0.1667, 0.5055], ["Si", 0.6667, 0.5, 0.5055], ["Si", 0.8333, 0.8333, 0.5055], ["Si", 0.6667, 1.0, 0.5055], ["Si", 0.8333, 0.3333, 0.5055], ["Si", 0.0, 0.6667, 0.5055], ["Si", 0.0, 0.1667, 0.5055], ["C", 0.1667, 0.6667, 0.4912], ["C", 0.3333, 0.0, 0.4912], ["C", 0.1667, 0.1667, 0.4912], ["C", 0.3333, 0.5, 0.4912], ["C", 0.5, 0.8333, 0.4912], ["C", 0.5, 0.3333, 0.4912], ["C", 0.6667, 0.6667, 0.4912], ["C", 0.8333, 0.0, 0.4912], ["C", 0.6667, 0.1667, 0.4912], ["C", 0.8333, 0.5, 0.4912], ["C", 0.0, 0.8333, 0.4912], ["C", 0.0, 0.3333, 0.4912], ["Si", 0.1667, 0.6667, 0.4486], ["Si", 0.3333, 0.0, 0.4486], ["Si", 0.1667, 0.1667, 0.4486], ["Si", 0.3333, 0.5, 0.4486], ["Si", 0.5, 0.8333, 0.4486], ["Si", 0.5, 0.3333, 0.4486], ["Si", 0.6667, 0.6667, 0.4486], ["Si", 0.8333, 0.0, 0.4486], ["Si", 0.6667, 0.1667, 0.4486], ["Si", 0.8333, 0.5, 0.4486], ["Si", 0.0, 0.8333, 0.4486], ["Si", 0.0, 0.3333, 0.4486], ["C", 1.0, 0.5, 0.4345], ["C", 0.1667, 0.8333, 0.4345], ["C", 0.0, 0.0, 0.4345], ["C", 0.1667, 0.3333, 0.4345], ["C", 0.3333, 0.6667, 0.4345], ["C", 0.3333, 0.1667, 0.4345], ["C", 0.5, 0.5, 0.4345], ["C", 0.6667, 0.8333, 0.4345], ["C", 0.5, 1.0, 0.4345], ["C", 0.6667, 0.3333, 0.4345], ["C", 0.8333, 0.6667, 0.4345], ["C", 0.8333, 0.1667, 0.4345], ["Si", 1.0, 0.5, 0.3917], ["Si", 0.1667, 0.8333, 0.3917], ["Si", 0.0, 0.0, 0.3917], ["Si", 0.1667, 0.3333, 0.3917], ["Si", 0.3333, 0.6667, 0.3917], ["Si", 0.3333, 0.1667, 0.3917], ["Si", 0.5, 0.5, 0.3917], ["Si", 0.6667, 0.8333, 0.3917], ["Si", 0.5, 1.0, 0.3917], ["Si", 0.6667, 0.3333, 0.3917], ["Si", 0.8333, 0.6667, 0.3917], ["Si", 0.8333, 0.1667, 0.3917], ["C", 0.1667, 0.6667, 0.3774], ["C", 0.3333, 0.0, 0.3774], ["C", 0.1667, 0.1667, 0.3774], ["C", 0.3333, 0.5, 0.3774], ["C", 0.5, 0.8333, 0.3774], ["C", 0.5, 0.3333, 0.3774], ["C", 0.6667, 0.6667, 0.3774], ["C", 0.8333, 0.0, 0.3774], ["C", 0.6667, 0.1667, 0.3774], ["C", 0.8333, 0.5, 0.3774], ["C", 0.0, 0.8333, 0.3774], ["C", 0.0, 0.3333, 0.3774], ["H", 0.1667, 0.6667, 0.3532], ["H", 0.3333, 0.0, 0.3532], ["H", 0.1667, 0.1667, 0.3532], ["H", 0.3333, 0.5, 0.3532], ["H", 0.5, 0.8333, 0.3532], ["H", 0.5, 0.3333, 0.3532], ["H", 0.6667, 0.6667, 0.3532], ["H", 0.8333, 0.0, 0.3532], ["H", 0.6667, 0.1667, 0.3532], ["H", 0.8333, 0.5, 0.3532], ["H", 0.0, 0.8333, 0.3532], ["H", 0.0, 0.3333, 0.3532], ["Si", 0.9978, 0.4998, 0.0008], ["Si", 0.1647, 0.8346, 0.9975], ["Si", 0.9982, 0.9953, 0.9964], ["Si", 0.1668, 0.3408, 0.9982], ["Si", 0.3317, 0.6665, 0.0014], ["Si", 0.3333, 0.1704, 0.9978], ["Si", 0.4972, 0.5001, 0.0019], ["Si", 0.6639, 0.8292, 0.0004], ["Si", 0.5013, 0.997, 0.0003], ["Si", 0.6615, 0.3309, 0.0007], ["Si", 0.834, 0.6662, 0.0021], ["Si", 0.8287, 0.169, 0.9976], ["C", 0.1659, 0.6691, 0.0138], ["C", 0.3334, 0.0018, 0.0117], ["C", 0.1646, 0.1678, 0.011], ["C", 0.3326, 0.5012, 0.0152], ["C", 0.4997, 0.8318, 0.015], ["C", 0.4961, 0.333, 0.0144], ["C", 0.6659, 0.6658, 0.015], ["C", 0.8321, 0.0002, 0.0114], ["C", 0.6639, 0.1654, 0.0146], ["C", 0.8298, 0.4977, 0.0147], ["C", 0.0007, 0.8336, 0.0143], ["C", 0.9974, 0.3318, 0.0136], ["Si", 0.1664, 0.6675, 0.0565], ["Si", 0.333, 0.0005, 0.0558], ["Si", 0.166, 0.1667, 0.0553], ["Si", 0.3329, 0.4999, 0.0572], ["Si", 0.5003, 0.8331, 0.0572], ["Si", 0.4986, 0.3326, 0.0569], ["Si", 0.6665, 0.6667, 0.0573], ["Si", 0.8335, 0.0004, 0.0555], ["Si", 0.6665, 0.1664, 0.0568], ["Si", 0.8326, 0.4992, 0.057], ["Si", 0.0007, 0.8336, 0.0565], ["Si", 0.9993, 0.3323, 0.0562], ["C", 0.1667, 0.5, 0.071], ["C", 0.3333, 0.8333, 0.071], ["C", 0.1667, 1.0, 0.071], ["C", 0.3333, 0.3333, 0.071], ["C", 0.5, 0.6667, 0.071], ["C", 0.5, 0.1667, 0.071], ["C", 0.6667, 0.5, 0.071], ["C", 0.8333, 0.8333, 0.071], ["C", 0.6667, 1.0, 0.071], ["C", 0.8333, 0.3333, 0.071], ["C", 0.0, 0.6667, 0.071], ["C", 0.0, 0.1667, 0.071], ["Si", 0.1667, 0.5, 0.1138], ["Si", 0.3333, 0.8333, 0.1138], ["Si", 0.1667, 1.0, 0.1138], ["Si", 0.3333, 0.3333, 0.1138], ["Si", 0.5, 0.6667, 0.1138], ["Si", 0.5, 0.1667, 0.1138], ["Si", 0.6667, 0.5, 0.1138], ["Si", 0.8333, 0.8333, 0.1138], ["Si", 0.6667, 1.0, 0.1138], ["Si", 0.8333, 0.3333, 0.1138], ["Si", 0.0, 0.6667, 0.1138], ["Si", 0.0, 0.1667, 0.1138], ["C", 0.1667, 0.6667, 0.128], ["C", 0.3333, 0.0, 0.128], ["C", 0.1667, 0.1667, 0.128], ["C", 0.3333, 0.5, 0.128], ["C", 0.5, 0.8333, 0.128], ["C", 0.5, 0.3333, 0.128], ["C", 0.6667, 0.6667, 0.128], ["C", 0.8333, 0.0, 0.128], ["C", 0.6667, 0.1667, 0.128], ["C", 0.8333, 0.5, 0.128], ["C", 0.0, 0.8333, 0.128], ["C", 0.0, 0.3333, 0.128], ["Si", 0.1667, 0.6667, 0.1707], ["Si", 0.3333, 0.0, 0.1707], ["Si", 0.1667, 0.1667, 0.1707], ["Si", 0.3333, 0.5, 0.1707], ["Si", 0.5, 0.8333, 0.1707], ["Si", 0.5, 0.3333, 0.1707], ["Si", 0.6667, 0.6667, 0.1707], ["Si", 0.8333, 0.0, 0.1707], ["Si", 0.6667, 0.1667, 0.1707], ["Si", 0.8333, 0.5, 0.1707], ["Si", 0.0, 0.8333, 0.1707], ["Si", 0.0, 0.3333, 0.1707], ["C", 1.0, 0.5, 0.1848], ["C", 0.1667, 0.8333, 0.1848], ["C", 0.0, 0.0, 0.1848], ["C", 0.1667, 0.3333, 0.1848], ["C", 0.3333, 0.6667, 0.1848], ["C", 0.3333, 0.1667, 0.1848], ["C", 0.5, 0.5, 0.1848], ["C", 0.6667, 0.8333, 0.1848], ["C", 0.5, 1.0, 0.1848], ["C", 0.6667, 0.3333, 0.1848], ["C", 0.8333, 0.6667, 0.1848], ["C", 0.8333, 0.1667, 0.1848], ["Si", 1.0, 0.5, 0.2276], ["Si", 0.1667, 0.8333, 0.2276], ["Si", 0.0, 0.0, 0.2276], ["Si", 0.1667, 0.3333, 0.2276], ["Si", 0.3333, 0.6667, 0.2276], ["Si", 0.3333, 0.1667, 0.2276], ["Si", 0.5, 0.5, 0.2276], ["Si", 0.6667, 0.8333, 0.2276], ["Si", 0.5, 1.0, 0.2276], ["Si", 0.6667, 0.3333, 0.2276], ["Si", 0.8333, 0.6667, 0.2276], ["Si", 0.8333, 0.1667, 0.2276], ["C", 0.1667, 0.6667, 0.2418], ["C", 0.3333, 0.0, 0.2418], ["C", 0.1667, 0.1667, 0.2418], ["C", 0.3333, 0.5, 0.2418], ["C", 0.5, 0.8333, 0.2418], ["C", 0.5, 0.3333, 0.2418], ["C", 0.6667, 0.6667, 0.2418], ["C", 0.8333, 0.0, 0.2418], ["C", 0.6667, 0.1667, 0.2418], ["C", 0.8333, 0.5, 0.2418], ["C", 0.0, 0.8333, 0.2418], ["C", 0.0, 0.3333, 0.2418], ["H", 0.1667, 0.6667, 0.266], ["H", 0.3333, 0.0, 0.266], ["H", 0.1667, 0.1667, 0.266], ["H", 0.3333, 0.5, 0.266], ["H", 0.5, 0.8333, 0.266], ["H", 0.5, 0.3333, 0.266], ["H", 0.6667, 0.6667, 0.266], ["H", 0.8333, 0.0, 0.266], ["H", 0.6667, 0.1667, 0.266], ["H", 0.8333, 0.5, 0.266], ["H", 0.0, 0.8333, 0.266], ["H", 0.0, 0.3333, 0.266], ["Al", 0.1243, 0.4932, 0.8715], ["Al", 0.9733, 0.4998, 0.9277], ["O", 0.473, 0.1745, 0.7559], ["O", 0.1943, 0.8666, 0.76], ["O", 0.4208, 0.7033, 0.9142], ["O", 0.3428, 0.9406, 0.705], ["O", 0.9821, 0.514, 0.8594], ["O", 0.5195, 0.6461, 0.7555], ["O", 0.5957, 0.2157, 0.8544], ["O", 0.3818, 0.2285, 0.9014], ["Al", 0.0846, 0.9709, 0.8708], ["Al", 0.2701, 0.526, 0.9358], ["O", 0.5843, 0.6154, 0.8096], ["Ga", 0.7555, 0.875, 0.8921], ["O", 0.9276, 0.9943, 0.8707], ["O", 0.2937, 0.472, 0.7071], ["Al", 0.5098, 0.8336, 0.9432], ["O", 0.187, 0.3791, 0.9627], ["O", 0.4922, 0.5137, 0.6565], ["O", 0.521, 0.1052, 0.9157], ["O", 0.6951, 0.1444, 0.7066], ["Al", 0.8168, 0.4737, 0.7802], ["O", 0.1007, 0.3125, 0.8657], ["O", 0.2152, 0.1445, 0.8582], ["O", 0.5294, 0.9654, 0.7426], ["O", 0.1066, 0.6092, 0.7037], ["O", 0.1832, 0.7468, 0.8112], ["Al", 0.9039, 0.014, 0.7794], ["O", 0.1736, 0.4456, 0.7777], ["O", 0.6802, 0.8156, 0.6551], ["O", 0.0068, 0.5041, 0.6551], ["Al", 0.991, 0.8194, 0.9385], ["O", 0.2118, 0.0991, 0.7212], ["O", 0.6054, 0.7338, 0.8657], ["O", 0.7281, 0.8783, 0.7701], ["O", 0.9978, 0.5069, 0.965], ["O", 0.6417, 0.3167, 0.9643], ["Al", 0.6802, 0.2068, 0.9415], ["O", 0.5284, 0.8066, 0.7028], ["O", 0.1531, 0.823, 0.6568], ["Ga", 0.874, 0.14, 0.714], ["Al", 0.5906, 0.5737, 0.8491], ["O", 0.1358, 0.9418, 0.9072], ["O", 0.2989, 0.6784, 0.7491], ["O", 0.9585, 0.1361, 0.8109], ["O", 0.879, 0.3648, 0.8064], ["Ga", 0.3178, 0.0578, 0.9268], ["O", 0.6096, 0.3755, 0.7996], ["O", 0.7802, 0.1375, 0.8547], ["Al", 0.2714, 0.3199, 0.8784], ["O", 0.3123, 0.165, 0.6594], ["O", 0.8101, 0.7828, 0.9176], ["O", 0.5141, 0.9963, 0.6574], ["Al", 0.7317, 0.2285, 0.8281], ["O", 0.4814, 0.3525, 0.7063], ["O", 0.9324, 0.1601, 0.7548], ["Ga", 0.1727, 0.6233, 0.7814], ["O", 0.0439, 0.8448, 0.8407], ["Ga", 0.3431, 0.355, 0.679], ["Al", 0.5688, 0.7537, 0.7905], ["Al", 0.5604, 0.4939, 0.7791], ["O", 0.9964, 0.9697, 0.9604], ["O", 0.2946, 0.5982, 0.8564], ["Al", 0.0938, 0.9269, 0.7395], ["O", 0.4474, 0.8996, 0.8635], ["O", 0.709, 0.536, 0.7543], ["O", 0.1261, 0.5085, 0.9114], ["Al", 0.9517, 0.1508, 0.852], ["Ga", 0.9317, 0.6362, 0.8442], ["O", 0.1792, 0.3518, 0.6574], ["Ga", 0.7661, 0.5077, 0.9002], ["Ga", 0.3705, 0.8846, 0.8254], ["O", 0.7978, 0.3553, 0.9139], ["O", 0.6549, 0.9576, 0.908], ["Ga", 0.4213, 0.2129, 0.8592], ["O", 0.9763, 0.3386, 0.7039], ["O", 0.8264, 0.9489, 0.7109], ["Al", 0.8485, 0.8383, 0.6801], ["Al", 0.6529, 0.8042, 0.7311], ["O", 0.8078, 0.1773, 0.9612], ["O", 0.3211, 0.4165, 0.9129], ["Al", 0.377, 0.2428, 0.7372], ["Al", 0.6351, 0.1525, 0.7518], ["Al", 0.0015, 0.6645, 0.68], ["O", 0.8296, 0.6731, 0.9649], ["O", 0.7866, 0.3317, 0.7497], ["Al", 0.4971, 0.1851, 0.7959], ["O", 0.0118, 0.9324, 0.7746], ["O", 0.3371, 0.6483, 0.6577], ["Al", 0.1604, 0.4966, 0.6821], ["O", 0.9988, 0.56, 0.7615], ["O", 0.3622, 0.0584, 0.8195], ["Ga", 0.603, 0.0666, 0.882], ["O", 0.9488, 0.6444, 0.9149], ["O", 0.836, 0.5014, 0.7005], ["O", 0.6403, 0.7971, 0.9623], ["O", 0.4365, 0.3998, 0.8545], ["Al", 0.6763, 0.6555, 0.9447], ["O", 0.611, 0.5034, 0.9175], ["O", 0.381, 0.3778, 0.7613], ["O", 0.841, 0.1776, 0.6558], ["Al", 0.337, 0.8557, 0.741], ["Al", 0.326, 0.5177, 0.7479], ["Ga", 0.673, 0.5093, 0.7136], ["Al", 0.9498, 0.4703, 0.727], ["Al", 0.065, 0.8184, 0.7993], ["O", 0.6327, 0.135, 0.7944], ["Al", 0.4381, 0.365, 0.9334], ["O", 0.1588, 0.8461, 0.9601], ["O", 0.5053, 0.5059, 0.9641], ["O", 0.4594, 0.8127, 0.8028], ["Ga", 0.9888, 0.2997, 0.7866], ["Ga", 0.2189, 0.9874, 0.6837], ["O", 0.6775, 0.6818, 0.7027], ["Al", 0.4392, 0.7321, 0.8755], ["O", 0.7478, 0.5669, 0.8608], ["O", 0.0134, 0.8295, 0.7045], ["O", 0.8581, 0.685, 0.6571], ["O", 0.8974, 0.6429, 0.8028], ["Al", 0.5184, 0.6835, 0.6752], ["O", 0.3482, 0.1909, 0.9588], ["O", 0.9889, 0.9819, 0.6573], ["O", 0.668, 0.3303, 0.656], ["Al", 0.5248, 0.9731, 0.6965], ["O", 0.5139, 0.9815, 0.9634], ["O", 0.3452, 0.6763, 0.9642], ["Ga", 0.7992, 0.3035, 0.6768]]}, "definitions": "The barrier for holes is the channel's valence edge less the insulator's, and that for electrons is the insulator's conduction edge less the channel's. By our own rule, the glass's valence edge passes over one filled level for every 20 anions, which in oxides usually puts it 0.2 to 0.7 eV under the highest, and with nitrogen can put it further. Its conduction edge passes over up to as many empty levels that are spread over fewer than ten atoms.", "run_times": ["r²SCAN and HSE06 on the channel's crystal (8 atoms): 8 s on 16 vCPUs (Intel Xeon).", "melt, quench and vibrations of the glass with PET-MAD, 6 runs (125 atoms): 1,809 to 3,033 s each on 4 vCPUs (AMD EPYC, Intel Xeon).", "r²SCAN relaxation of the glass in the DFT code, 6 runs (125 atoms): 130 to 569 s each on 16 vCPUs (AMD EPYC).", "levels of the glass in the DFT code, once with HSE06 and twice with dielectric-dependent PBE0, 6 runs (125 atoms): 205 to 572 s each on 16 vCPUs (AMD EPYC, Intel Xeon).", "melt and quench of the insulator on the channel with PET-MAD, 10 runs (295 atoms): 1,167 to 4,394 s each on 16 vCPUs (AMD EPYC).", "r²SCAN relaxation of the stack in the DFT code, 10 runs (391 atoms): 156 to 462 s each on 16 vCPUs (AMD EPYC, Intel Xeon)."]}